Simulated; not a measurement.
{"property": "local vibrational modes of a defect", "host": "germanium", "formula": "Ge", "defect": "C on a site of Ge paired with P on a site of Ge", "symbol": "C_Ge–P_Ge", "charge": "-1", "space_group_of_the_host": "Fd-3m", "series": ["Local modes of C on a site of Ge paired with another defect, in germanium", "Local modes of C_Ge–P_Ge in germanium, by charge", "Local modes of C_Ge–P_Ge(-1) across hosts"], "method": "Every value is calculated by DFT, and not measured, in the plane-wave PAW program VASP 6.6.1, and is in the meta-GGA r²SCAN unless it's under another method's name. The cell has 64 sites, on the measured lattice (at 298 K, doi:10.1107/S0021889875010965), with a shifted 2×2×2 k-mesh, a cutoff of 500 eV and the PAW files C_GW_new, Ge_d and P_GW. Its charge has a uniform background, and its forces no correction for that. Each run began with a rough one in PBEsol, from neutral atoms, whose mismatch in charge can set off a BRMIX warning there. The form and spin that it starts from were the lowest at this charge in HSE06, in a search of many sites, shapes and spins in our DFT code, on an earlier build, in which this charge is stable for some Fermi levels. That leaves out states whose carrier spreads into the host's bands. Such a search misses a lower form in about 4% of cases. r²SCAN relaxed that start, and moved each light atom (C#1 and P#2) by ±0.02 Å along three axes. The other force constants began as the perfect supercell's in r²SCAN, with guessed springs for new bonds. Those that a local mode needs were then calculated, by further moves along it, until at least 95% of it lay along calculated moves. That analysis is by our own code. To compare methods, r²SCAN, the screened hybrid HSE06 and the GGAs PBEsol and RPBE were each set to relax the defect in a cell of 64 sites with one k-point, and to move it there along the highest of those modes, up to three (only the highest of a degenerate set), allowing for a small change in their shape. All keep that one lattice. Each method's own would change its values. There is no dispersion term, spin–orbit coupling, temperature or zero-point expansion of the lattice.", "lab_check": "For modes of heavier atoms, r²SCAN passed a check against 45 measured lines in semiconductors, with none in an oxide. It found no mode for one. Its harmonic values of the rest were 2.0% off on average and 9% at worst, and its changes between defects in one host were 8% off, with the right sign in 269 of the 270 that were over 3%. HSE06 was about 2% off, and PBEsol and RPBE 3 to 4% too low. Over both H and heavier atoms, 45 isotope shifts were 4.6% off. Most of the measured lines were read in abstracts, reviews and tables, and no mode in a gap of the host's bands was among them.", "known_error": "No larger cell was tried in this host. In silicon, a cell of this size with this k-mesh mostly gave wavenumbers up to 3% lower than one of 216 sites, and another structure for H beside Pt or Ag. Harder PAW files at 950 eV changed 115 defects' modes by 0.5% on average and 7% at most. Moving every atom changed three defects' by at most 0.2%. A mode near a band's edge can count as local in one cell and not in another, and one can be missed if it's weakly localised, above all in a gap, or if it lies mostly on a displaced neighbour. Under 1,000 cm⁻¹ HSE06's values, which come from its forces, are now and then rough. ", "definitions": "A local mode here lies outside the perfect crystal's phonon bands (over 1% above their top, or in a gap and 2.5% clear of them), and has at least 30% of its kinetic energy on the light atoms and their neighbours. The defect's other atoms may have modes of their own, which are given apart, and only where they were calculated and lie over 2% above the bands. The point group is that of the atoms within about 3 Å of the defect, to 0.05 Å. Modes that it makes degenerate are given as one, at their mean, since the cell's shape and its k-points can split them, and can lower the point group too. Wavenumbers are harmonic unless they're called anharmonic, and are for each element's commonest isotope. Whether a mode shows in infrared absorption or Raman scattering isn't calculated. A light atom's force constants and own wavenumbers are with every other atom held, along its three principal axes, and aren't lines of a spectrum. Its quartiles are those of the wavenumbers among which its kinetic energy along that axis is shared once all atoms move. Inside the host's bands these are rough, since they rest mostly on the perfect crystal's force constants, and are no sharp lines. A small v is a vacancy.", "notes": ["In the search this charge was not stable in r²SCAN, so it may not occur in equilibrium.", "PBEsol has no values, as by our test it relaxed to another structure, or put the unpaired electrons elsewhere.", "RPBE has no values, as by our test it relaxed to another structure, or put the unpaired electrons elsewhere."], "structure_in_r²SCAN": {"shape": "One C lies 0.72 Å from a 4-fold site of Ge, with 3 Ge at 1.95 Å. One P lies on a 4-fold site of Ge, with 3 Ge at 2.37 Å. Those two atoms are 3.17 Å apart.", "point_group": "C3v", "atoms_Å": {"C#1": "0.000 0.000 0.000", "P#2": "1.828 -1.828 1.828", "Ge#3": "1.514 0.869 -0.869", "Ge#4": "-0.869 0.869 1.514", "Ge#5": "-0.869 -1.514 -0.869", "Ge#6": "0.554 -3.241 3.242", "Ge#7": "3.242 -0.554 3.241", "Ge#8": "3.242 -3.241 0.554"}, "largest_force_left_eV/Å": 0.004}, "electrons_in_r²SCAN": {"net_spin_μB": 0, "least_gap_within_one_spin_at_the_k_point_eV": 0.45, "energies_of_other_net_spins_above_it_unrelaxed_with_64_sites_and_one_k_point_eV": {"2 μB": 0.35}}, "top_of_the_host's_phonon_bands_in_r²SCAN": "297 cm⁻¹, from the force constants of a perfect cell of 216 sites.", "local_modes": [{"r²SCAN_wavenumber_cm⁻¹": 679, "degeneracy": 2, "split_in_this_cell_into_cm⁻¹": [679, 678], "lies": "129% above the host's phonon bands", "shares_of_its_kinetic_energy": {"C#1": 0.93, "Ge#3": 0.02, "Ge#4": 0.02, "Ge#5": 0.02}, "isotopes_in_r²SCAN": [{"change": "¹³C in place of ¹²C at C#1", "wavenumber_cm⁻¹": 654, "shift_cm⁻¹": -24.8}], "by_method_with_64_sites_and_one_k_point_cm⁻¹": {"r²SCAN": 689, "HSE06": 721}, "methods'_range_as_%_of_their_mean": 4.5}, {"r²SCAN_wavenumber_cm⁻¹": 342, "degeneracy": 2, "split_in_this_cell_into_cm⁻¹": [342, 342], "lies": "15% above the host's phonon bands", "shares_of_its_kinetic_energy": {"P#2": 0.73, "Ge#6": 0.08, "Ge#7": 0.08, "Ge#8": 0.08}, "by_method_with_64_sites_and_one_k_point_cm⁻¹": {"r²SCAN": 345, "HSE06": 357}, "methods'_range_as_%_of_their_mean": 3.4}], "light_atoms_in_r²SCAN": [{"atom": "C#1", "neighbours_Å": {"Ge#5": 1.95, "Ge#4": 1.95, "Ge#3": 1.95}, "principal_axes": [{"axis": "-0.09 -0.75 -0.66", "force_constant_eV/Å²": 19.0, "own_wavenumber_cm⁻¹": 656, "quartiles_cm⁻¹": [680, 680, 680]}, {"axis": "0.81 0.32 -0.49", "force_constant_eV/Å²": 18.9, "own_wavenumber_cm⁻¹": 655, "quartiles_cm⁻¹": [680, 680, 680]}, {"axis": "0.58 -0.58 0.58", "force_constant_eV/Å²": 1.9, "own_wavenumber_cm⁻¹": 207, "quartiles_cm⁻¹": [170, 190, 230]}]}, {"atom": "P#2", "neighbours_Å": {"Ge#6": 2.37, "Ge#7": 2.37, "Ge#8": 2.37}, "principal_axes": [{"axis": "-0.37 -0.82 -0.44", "force_constant_eV/Å²": 10.6, "own_wavenumber_cm⁻¹": 305, "quartiles_cm⁻¹": [280, 340, 340]}, {"axis": "0.73 0.04 -0.69", "force_constant_eV/Å²": 10.6, "own_wavenumber_cm⁻¹": 305, "quartiles_cm⁻¹": [280, 340, 340]}, {"axis": "0.58 -0.58 0.58", "force_constant_eV/Å²": 5.86, "own_wavenumber_cm⁻¹": 227, "quartiles_cm⁻¹": [160, 240, 260]}]}], "bonds_by_method_with_64_sites_and_one_k_point_Å": {"mean from C#1 to Ge#5, Ge#4 and Ge#3": {"r²SCAN": 1.963, "HSE06": 1.946}, "mean from P#2 to Ge#6, Ge#7 and Ge#8": {"r²SCAN": 2.375, "HSE06": 2.366}}, "host_crystal": {"primitive_cell_Å": ["0.0000 2.8289 -2.8289", "-2.8285 -2.8288 0.0000", "0.0000 2.8289 2.8289"], "supercell_matrices": {"64 sites": [[2, 4, 2], [2, 0, 2], [2, 0, -2]]}}, "run_times": ["r²SCAN relaxation, force constants and local modes, in VASP, in the small cell, on a 2×2×2 k-mesh (64 atoms): 5,787 s on 32 vCPUs (Intel Xeon).", "r²SCAN relaxation and displacements, in VASP, in the small cell (64 atoms): 2,373 s on 16 vCPUs (AMD EPYC).", "HSE06 relaxation and displacements, in VASP, in the small cell (64 atoms): 2,551 s on 32 vCPUs (AMD EPYC).", "PBEsol relaxation and displacements, in VASP, in the small cell (64 atoms): 880 s on 16 vCPUs (Intel Xeon).", "RPBE relaxation and displacements, in VASP, in the small cell (64 atoms): 1,236 s on 16 vCPUs (AMD EPYC).", "r²SCAN single point at another spin, in VASP, in the small cell (64 atoms): 230 s on 32 vCPUs (Intel Xeon)."]}